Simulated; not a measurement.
{"material": "amorphous SiO₂/largely crystalline HfO₂ with an oxide layer of 75% Al and 25% Sc", "family": "dipole layers between amorphous silica and largely crystalline hafnia", "design": {"dopant": "Sc", "codopant": "Al", "share": 75}, "added_cations_1e14_per_cm2": {"Al": 5.44, "Sc": 1.81}, "method": "Learned potentials made this structure. NEP89 quenched the two films, and PET-MAD relaxed them, and then, with every mass set to 25 u, melted the middle of the stack at 5000 K, held it at 3200 K for 4.5 ps, cooled it to 1400 K in 9 ps and then to 100 K, and relaxed it. r²SCAN at 500 eV (PAW, Γ point, dipole correction) then relaxed it for up to 12 steps, towards 0.12 eV/Å. Atoms tagged 0 stayed where the potentials put them, and those tagged 2 moved as one body. The undoped stacks' and crystalline oxides' values were calculated beforehand in the DFT code, with the same PAW files. A threshold shift is the vacuum step of a blank, which is the same stack with a layer of HfO₂, less this stack's.", "check_against_measurements": "This method missed its check: for six elements, differences between mean shifts were 0.32 V off, where 0.25 was allowed and predicting no change gives 0.44. That supports a large change's direction, and not its size. The other quantities are unchecked. Measured with Al alone, in other stacks: +40 mV for each 10¹⁴/cm² (Suarez-Segovia et al., IEEE Electron Device Letters), and +0.12 V for 0.56 nm of its oxide (Zheng et al., IEEE Transactions on Electron Devices, 2022). Measured with Sc alone, in other stacks: −0.05 V for a whole film of its oxide, with fixed charge taken out (Adachi et al., ECS Transactions 11(4), 157, 2007).", "limits": "There is no silicon channel, gate metal or fixed charge, and the layer was put at the interface by hand. The potentials have no explicit long-range electrostatics. PET-MAD's energies favour large dipoles more than r²SCAN's do, so it probably exaggerates differences between layers. The slab's free faces can set its gap. The melt's height is fixed by an assumed volume for each oxide, which the added thickness mostly repeats.", "note": "This is one small glass. Its step scatters from glass to glass by 0.6 to 1.2 V, depending on the layer, so only the mean of many is a prediction. A state's shares are as the DFT code divides it among the atoms, and another division would give other shares.", "zero_of_the_shifts": "The blank only adds HfO₂ to HfO₂, which should shift nothing, yet its vacuum step lies 0.26 ± 0.05 V from that of the stack with no layer, for an unknown cause. So the zero of these shifts is unsure by about that much, and those from the blank were mostly more negative than the measured ones.", "threshold_shift_of_all_cells_V": {"mean": 0.098, "standard_error": 0.076, "cells": 128, "mean_from_the_stack_with_no_layer": 0.363}, "r2SCAN": {"vacuum_step_hafnia_less_silica_eV": -1.757, "slab_gap_eV": 4.36, "highest_filled_state_shares": {"Si": 0.03, "O": 0.96, "Hf": 0.0, "Al": 0.01, "Sc": 0.0}, "lowest_empty_state_shares": {"Si": 0.0, "O": 0.4, "Hf": 0.6, "Al": 0.0, "Sc": 0.0}, "threshold_shift_V": -0.021, "largest_force_left_eV_per_angstrom": 0.436, "dopants": {"Al": {"effective_coordination_number": 3.95, "oxygen_bond_angstrom": 1.766, "share_of_its_oxygens_on_Si": 0.28, "share_of_its_oxygens_on_Hf": 0.61}, "Sc": {"effective_coordination_number": 4.16, "oxygen_bond_angstrom": 2.024, "share_of_its_oxygens_on_Si": 0.11, "share_of_its_oxygens_on_Hf": 0.78}}, "Si_O_Si_bridges": 45, "oxygens_on_one_Si": 6, "O_O_bonds": 0}, "structure_from_the_learned_potentials": {"cell_angstrom": [10.5, 10.5, 29.0], "elements": "Si O O Si O O O O O O O O O O Si O O O O Si O Si O Si O O O Si O O Si O Si Si O O O O O Si O O Si Si Si Si Si O O O O O O Si Si O O O Si Si Si Si O O O O O O Si Si O O O O O Hf O O Hf Hf O O O Hf Hf O Hf O Hf O O Hf O O O O O O O O O O Hf Hf O Hf O Hf Hf Hf O O Hf O O O O O O O O Hf O O O O O O Hf O O Hf O Hf Hf O Hf O Hf Hf Hf O O O O O O O Al Al O Al O O O O O Sc Al O Al O Sc Al", "tags": "01100000110010110111111101010010011001101110101111100110110000110000011012222112121222122211122222122121112111112111221112112121122211112221212211111111111111111111", "positions_angstrom": [[5.218, 5.362, 8.173], [1.706, 6.344, 11.629], [8.365, 3.845, 9.521], [4.324, 3.213, 6.284], [1.137, 1.319, 6.1], [6.629, 0.207, 6.302], [0.399, 10.289, 8.254], [4.559, 6.758, 7.614], [3.812, 2.437, 10.123], [3.289, 1.265, 12.675], [2.836, 3.386, 5.642], [2.194, 7.564, 6.83], [0.971, 8.2, 9.987], [7.838, 1.337, 8.42], [2.24, 2.708, 9.554], [10.024, 5.914, 10.24], [4.456, 1.588, 6.413], [9.117, 9.294, 9.969], [5.935, 6.438, 11.704], [9.617, 1.469, 12.222], [5.267, 5.114, 9.75], [4.672, 9.542, 9.514], [4.168, 10.294, 10.836], [6.93, 2.444, 12.199], [0.028, 6.51, 5.682], [9.036, 10.436, 12.304], [10.154, 7.907, 7.835], [0.427, 7.043, 10.993], [5.563, 3.87, 5.408], [4.366, 4.037, 7.707], [3.295, 1.154, 11.077], [4.326, 9.26, 6.462], [7.028, 4.199, 6.11], [8.865, 5.376, 9.228], [10.052, 7.909, 12.076], [3.38, 8.829, 8.826], [7.637, 2.713, 6.318], [5.755, 8.36, 9.781], [5.438, 6.177, 14.904], [1.472, 2.885, 6.379], [3.784, 4.849, 11.937], [7.649, 6.462, 9.572], [6.73, 7.354, 10.612], [0.607, 7.782, 6.512], [2.176, 4.791, 11.779], [0.201, 0.11, 6.633], [8.953, 9.02, 11.585], [6.151, 3.85, 12.131], [0.392, 1.504, 13.181], [8.444, 2.497, 12.793], [7.531, 8.302, 11.617], [1.792, 2.91, 7.97], [9.182, 0.542, 6.321], [5.268, 4.993, 11.379], [8.256, 2.22, 9.734], [9.522, 5.233, 7.731], [6.98, 1.896, 10.684], [1.817, 1.271, 10.309], [10.381, 8.952, 9.067], [7.81, 1.194, 6.818], [5.103, 0.162, 6.854], [3.623, 8.076, 7.401], [1.744, 4.003, 10.408], [9.599, 1.805, 10.589], [5.194, 0.178, 8.462], [0.514, 9.245, 5.798], [6.644, 5.122, 7.405], [0.252, 3.848, 5.906], [9.777, 5.136, 6.144], [6.502, 0.016, 14.036], [1.523, 4.236, 13.115], [8.309, 4.967, 5.422], [7.074, 4.406, 19.889], [5.38, 8.471, 21.767], [5.381, 5.752, 21.583], [1.883, 7.006, 23.164], [1.882, 5.753, 21.583], [0.026, 9.856, 19.908], [8.817, 5.673, 19.476], [5.378, 1.751, 23.156], [7.09, 1.826, 19.53], [3.628, 0.458, 23.521], [3.616, 9.854, 19.941], [7.129, 9.589, 22.053], [0.13, 4.344, 22.07], [1.877, 3.226, 21.774], [3.464, 8.465, 18.24], [7.127, 2.898, 23.59], [8.877, 1.751, 23.159], [8.88, 3.229, 21.778], [3.379, 1.776, 18.96], [3.947, 5.933, 16.045], [1.68, 3.952, 17.995], [7.129, 8.153, 23.587], [1.873, 0.502, 21.569], [8.884, 5.757, 21.589], [8.877, 0.504, 21.57], [1.882, 8.473, 21.766], [8.763, 9.928, 17.846], [0.128, 2.898, 23.592], [5.378, 0.5, 21.569], [3.066, 4.182, 15.63], [3.63, 4.341, 22.063], [1.768, 0.693, 19.484], [9.187, 7.382, 18.499], [5.351, 5.812, 19.363], [3.632, 8.154, 23.585], [1.991, 5.454, 19.334], [7.056, 3.336, 18.111], [10.444, 3.263, 17.171], [7.107, 9.858, 19.902], [3.708, 4.657, 20.008], [5.381, 7.005, 23.165], [2.279, 6.494, 14.852], [1.623, 7.475, 18.952], [0.129, 4.864, 19.965], [7.127, 0.456, 23.526], [3.633, 5.709, 23.538], [3.885, 1.306, 15.592], [5.078, 10.085, 17.769], [0.096, 1.818, 19.072], [3.631, 9.589, 22.049], [5.749, 4.838, 17.643], [6.853, 8.157, 16.613], [7.131, 5.71, 23.543], [7.364, 9.209, 13.938], [8.881, 8.476, 21.775], [3.554, 6.248, 18.067], [8.86, 0.763, 19.443], [5.38, 3.225, 21.771], [0.138, 5.71, 23.546], [1.877, 1.751, 23.157], [7.162, 6.816, 19.747], [5.188, 0.805, 19.391], [7.22, 8.377, 18.491], [5.212, 7.81, 18.937], [0.132, 9.591, 22.051], [0.125, 0.456, 23.526], [8.883, 7.008, 23.171], [0.189, 8.648, 18.04], [7.13, 4.343, 22.068], [1.896, 9.93, 17.956], [3.628, 2.899, 23.587], [0.135, 8.154, 23.585], [8.576, 1.987, 17.3], [5.496, 2.103, 17.563], [1.218, 1.903, 16.156], [6.851, 0.637, 15.592], [0.703, 0.768, 14.759], [2.03, 8.245, 15.286], [2.037, 9.939, 14.552], [8.492, 0.464, 16.368], [0.618, 8.162, 16.26], [3.603, 8.134, 16.218], [0.165, 4.432, 15.674], [8.816, 4.419, 17.899], [9.74, 0.136, 15.33], [6.072, 7.993, 14.897], [5.286, 0.75, 16.46], [6.21, 1.286, 13.1], [1.568, 4.821, 14.725], [4.992, 9.862, 14.331], [3.001, 2.629, 16.899], [3.515, 0.364, 14.125]]}, "structure_after_r2SCAN": {"cell_angstrom": [10.5, 10.5, 29.0], "elements": "Si O O Si O O O O O O O O O O Si O O O O Si O Si O Si O O O Si O O Si O Si Si O O O O O Si O O Si Si Si Si Si O O O O O O Si Si O O O Si Si Si Si O O O O O O Si Si O O O O O Hf O O Hf Hf O O O Hf Hf O Hf O Hf O O Hf O O O O O O O O O O Hf Hf O Hf O Hf Hf Hf O O Hf O O O O O O O O Hf O O O O O O Hf O O Hf O Hf Hf O Hf O Hf Hf Hf O O O O O O O Al Al O Al O O O O O Sc Al O Al O Sc Al", "tags": "01100000110010110111111101010010011001101110101111100110110000110000011012222112121222122211122222122121112111112111221112112121122211112221212211111111111111111111", "positions_angstrom": [[5.218, 5.362, 8.173], [1.772, 6.345, 11.471], [8.329, 3.875, 9.508], [4.324, 3.213, 6.284], [1.137, 1.319, 6.1], [6.629, 0.207, 6.302], [0.399, 10.289, 8.254], [4.559, 6.758, 7.614], [3.649, 2.389, 10.191], [2.573, 1.141, 12.518], [2.836, 3.386, 5.642], [2.194, 7.564, 6.83], [0.994, 8.248, 9.98], [7.838, 1.337, 8.42], [2.137, 2.682, 9.535], [9.979, 5.99, 10.21], [4.456, 1.588, 6.413], [9.11, 9.22, 10.008], [5.72, 6.574, 11.73], [9.152, 1.405, 12.37], [5.177, 5.185, 9.758], [4.644, 9.579, 9.532], [4.018, 10.298, 10.83], [6.421, 2.476, 12.057], [0.028, 6.51, 5.682], [9.038, 10.275, 12.425], [10.154, 7.907, 7.835], [0.464, 7.059, 10.948], [5.563, 3.87, 5.408], [4.366, 4.037, 7.707], [3.009, 1.07, 11.004], [4.326, 9.26, 6.462], [7.028, 4.199, 6.11], [8.824, 5.405, 9.214], [10.15, 7.883, 12.11], [3.38, 8.829, 8.826], [7.637, 2.713, 6.318], [5.797, 8.48, 9.879], [4.442, 6.651, 14.526], [1.472, 2.885, 6.379], [3.651, 4.742, 11.923], [7.562, 6.447, 9.602], [6.688, 7.367, 10.659], [0.607, 7.782, 6.512], [2.042, 4.766, 11.708], [0.201, 0.11, 6.633], [8.984, 8.917, 11.618], [6.098, 4.048, 12.099], [-0.262, 1.785, 13.46], [7.748, 2.093, 12.921], [7.631, 8.083, 11.728], [1.792, 2.91, 7.97], [9.182, 0.542, 6.321], [5.103, 5.1, 11.38], [8.073, 2.277, 9.733], [9.522, 5.233, 7.731], [6.663, 2.069, 10.517], [1.626, 1.216, 10.096], [10.381, 8.952, 9.067], [7.81, 1.194, 6.818], [5.103, 0.162, 6.854], [3.623, 8.076, 7.401], [1.604, 3.979, 10.346], [9.242, 1.811, 10.784], [5.194, 0.178, 8.462], [0.514, 9.245, 5.798], [6.644, 5.122, 7.405], [0.252, 3.848, 5.906], [9.777, 5.136, 6.144], [5.532, 0.313, 13.732], [1.172, 4.312, 12.955], [8.309, 4.967, 5.422], [5.927, 4.895, 19.546], [4.2, 8.947, 21.461], [4.201, 6.228, 21.276], [0.703, 7.482, 22.858], [0.702, 6.229, 21.276], [-1.132, 10.313, 19.578], [7.666, 6.228, 19.147], [4.198, 2.227, 22.85], [5.98, 2.322, 19.172], [2.448, 0.934, 23.214], [2.441, 10.252, 19.599], [5.949, 10.065, 21.747], [-1.05, 4.82, 21.764], [0.697, 3.702, 21.468], [2.108, 8.771, 18.034], [5.947, 3.374, 23.284], [7.697, 2.227, 22.852], [7.7, 3.705, 21.471], [2.311, 2.149, 18.701], [3.096, 6.387, 15.842], [0.6, 4.387, 17.769], [5.949, 8.629, 23.28], [0.693, 0.978, 21.263], [7.704, 6.233, 21.282], [7.697, 0.98, 21.263], [0.702, 8.949, 21.46], [7.468, 10.427, 17.616], [-1.052, 3.374, 23.285], [4.198, 0.976, 21.262], [2.262, 4.569, 15.532], [2.45, 4.817, 21.756], [0.607, 1.095, 19.13], [8.017, 7.924, 18.196], [4.183, 6.279, 19.076], [2.452, 8.63, 23.279], [0.808, 5.903, 19.067], [5.979, 3.854, 17.764], [9.417, 3.722, 16.909], [5.937, 10.323, 19.673], [2.551, 5.086, 19.733], [4.201, 7.481, 22.859], [1.395, 6.733, 14.568], [0.32, 7.885, 18.598], [-1.072, 5.319, 19.669], [5.947, 0.932, 23.219], [2.453, 6.185, 23.231], [2.862, 1.495, 15.414], [4.47, 10.578, 17.509], [-1.057, 2.266, 18.798], [2.451, 10.065, 21.743], [4.646, 5.392, 17.292], [5.956, 8.438, 16.205], [5.951, 6.186, 23.237], [6.548, 9.669, 13.442], [7.701, 8.952, 21.469], [2.379, 6.633, 17.866], [7.732, 1.208, 19.206], [4.2, 3.701, 21.465], [-1.042, 6.186, 23.24], [0.697, 2.227, 22.851], [5.966, 7.331, 19.402], [4.159, 1.234, 19.126], [5.938, 8.903, 18.113], [3.994, 8.26, 18.555], [-1.048, 10.067, 21.745], [-1.055, 0.932, 23.22], [7.703, 7.484, 22.865], [-1.094, 9.187, 17.448], [5.95, 4.819, 21.762], [0.704, 10.3, 17.603], [2.448, 3.375, 23.28], [-1.045, 8.63, 23.278], [7.508, 2.52, 16.891], [4.385, 2.642, 17.186], [0.296, 2.217, 16.23], [5.919, 1.037, 15.232], [-0.067, 0.958, 14.98], [0.956, 8.379, 15.035], [1.067, 10.097, 14.483], [7.476, 0.926, 16.135], [-0.512, 8.21, 15.909], [2.428, 8.459, 16.082], [-0.684, 4.656, 15.279], [7.734, 4.942, 17.566], [8.993, 0.256, 15.688], [5.662, 8.09, 14.364], [4.388, 1.195, 16.175], [5.268, 1.56, 12.736], [0.833, 5.033, 14.483], [4.151, 10.034, 14.163], [2.108, 3.019, 16.756], [2.594, 0.394, 14.048]]}, "run_times": ["melt and quench of 2 cells with the learned potential PET-MAD, 64 runs (164 atoms): 2,439 to 7,395 s each on 4 vCPUs (AMD EPYC, Intel Xeon).", "r²SCAN relaxation, 128 runs (164 atoms): 96 to 941 s each on 16 vCPUs (AMD EPYC, Intel Xeon).", "HSE06 single point, 4 runs (164 atoms): 360 to 808 s each on 16 vCPUs (AMD EPYC, Intel Xeon)."]}